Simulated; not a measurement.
{"formula": "Tl5Se2Br", "space_group": "I4/mcm", "property": "large polarons", "method": {"name": "r²SCAN+rVV10, by Fröhlich's model and Feynman's solution of it, from the band masses, the Born charges and the vibrations at Γ, with the response to a field in r²SCAN", "program": "dft", "known_error": "In our tests on six simple semiconductors and halides, the electrons' coupling lay within 20% of the value that follows from measurements in five (listed by Devreese, arXiv:cond-mat/0004497) and was half of it in CuCl (whose measured phonon we took from memory), and holes, edges of d or f bands and compounds of Pb, Bi or Po weren't tested."}, "notes": ["Spin–orbit coupling is left out. Where an edge is made of the levels of Tl or Se or Br, other than s levels, it can change that carrier's mass severalfold, and the other values change with the mass.", "Masses are in electron masses, at the polar phonons' energy from each band edge, and α is the Fröhlich coupling. The model leaves out short-range forces, which can trap a carrier whatever its α.", "The remaining notes are on the crystal's structure and ground state.", "The ground state's two gaps alone don't show whether spin–orbit coupling has inverted the bands.", "With spin–orbit coupling a gap in r²SCAN+rVV10 is usually too narrow, unless the bands are inverted, so it needn't be nearer the real one than the gap without."], "caution": "Some of these results are doubtful; see the notes after them.", "structure": {"cell": {"a": 8.618, "c": 12.935}, "sites": [["Tl", "4c", 0, 0, 0], ["Tl", "16l", 0.1472, 0.6472, 0.1461], ["Se", "8h", 0.3421, 0.8421, 0], ["Br", "4a", 0, 0, 0.25]], "relaxed_in": "r²SCAN+rVV10", "starting_structure": "a calculated one from the Materials Project"}, "values": {"electron_frohlich_coupling": 0.913, "electron_polaron_binding_meV": 13, "electron_polaron_mass_m_e": 0.27, "hole_frohlich_coupling": 0.947, "hole_polaron_binding_meV": 14, "hole_polaron_mass_m_e": 0.28, "mean_longitudinal_polar_phonon_meV": 14}, "ground_state": {"method": "r²SCAN+rVV10", "program": "dft", "energy_above_hull_meV_per_atom": 0, "magnetic_order": "none"}, "notes_on_the_results": {"notes": ["ε∞ is 11.44 and ε₀ is 37.7, and 1/ε∞ − 1/ε₀, as a mean over directions, is 0.0608. The longitudinal polar modes that screen most lie between 11 and 17 meV.", "Electrons, at Γ: the conductivity mass is 0.23, and α uses ⟨√m⟩² = 0.23. Summed over the polar modes, α is 0.91, and with a mean phonon of 14 meV the length √(ħ/2mω) is 33.8 Å. The polaron is bound by 13.3 meV, and its mass is 0.27.", "Holes, at Γ: the conductivity mass is 0.23, and α uses ⟨√m⟩² = 0.25. Summed over the polar modes, α is 0.95, and with a mean phonon of 14 meV the length √(ħ/2mω) is 32.4 Å. The polaron is bound by 13.9 meV, and its mass is 0.28. With the band's anisotropy, the coupling is taken to add to the polaron's mass as α = 1.05 would in a round band.", "With so narrow a calculated gap, ε∞ and a light band's mass can be far off, and the polarons' values with them.", "Spin–orbit coupling may invert the bands, and these values, which leave it out, could then be far off.", "The remaining notes are on the crystal's structure and ground state.", "In r²SCAN+rVV10, a gap as narrow as this crystal's is often half the real one, or less."]}, "run_times": {"this_property": ["r²SCAN+rVV10 finite-difference Γ-point phonons with their ground state (16 atoms, 75 k-points): 2.5 min on 16 vCPUs (AMD EPYC).", "r²SCAN DFPT permittivity and Born charges with their ground state (16 atoms, 75 k-points, further k-points of its own for the field's response): 67 s on 16 vCPUs (AMD EPYC).", "r²SCAN+rVV10 single point with band energies (16 atoms, 75 k-points, bands at 49 k-points): 17 s on 16 vCPUs (AMD EPYC).", "Together these used 63 vCPU-minutes."]}}